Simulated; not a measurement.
{"formula": "Li4SnIrO6", "space_group": "C2", "property": "magnetic ground state among collinear orders", "method": {"name": "r²SCAN", "program": "The DFT code, and the DFT code for spin–orbit coupling, in r²SCAN's locally collinear form", "known_error": "On insulators without a U in our tests, it told rightly whether a magnet has a net moment or is an antiferromagnet in 124 of 135, missed measured ordered moments by 0.4 μB on average, and gave an order to 9 of 22 that really have none. Its competing phases and elements may have used any of our builds. Put on one zero, their energies agreed within 0.13 meV per atom in nine of ten, but about one magnetic run in fifty ended in another state."}, "notes": ["The moments are spins alone, and a site's is that within a sphere whose radius is about 0.4 of its atom's shortest bond. That holds only a third to three quarters of a 4d or 5d ion's spin.", "A label such as O1 counts that element's sites, in the structure's order.", "The values with spin–orbit coupling rest on a further run, with no atom moved and the spins started along c. All the others leave it out.", "The magnetic orders were compared without spin–orbit coupling, which is strong on Ir, and can change which is lowest."], "caution": "Some of these results are doubtful; see the notes after them.", "structure": {"cell": {"a": 5.264, "b": 9.075, "c": 5.132, "beta": 109.54}, "sites": [["Li", "2a", 0, 0, 0], ["Li", "2a", 0, 0.3168, 0], ["Li", "2a", 0, 0.622, 0], ["Li", "2b", 0, 0.1452, 0.5], ["Sn", "2b", 0, 0.8159, 0.5], ["Ir", "2b", 0, 0.4799, 0.5], ["O", "4c", 0.2282, 0.6452, 0.7335], ["O", "4c", 0.2484, 0.4751, 0.2622], ["O", "4c", 0.2425, 0.328, 0.7313]], "relaxed_in": "r²SCAN", "starting_structure": "a calculated one from the Open Quantum Materials Database"}, "values": {"magnetic_order": "antiferromagnetic", "kind_of_order_is_decided_in_this_method": true, "net_moment_μB_per_formula_unit": 0.0, "site_moments_μB": {"Ir": [0.48, -0.48], "O1": [0.03, -0.03], "O3": [0.11, -0.11]}, "with_spin_orbit": {"sizes_of_spin_moments_μB": {"Ir": 0.16}}, "without_it_on_the_same_k_points": {"sizes_of_spin_moments_μB": {"Ir": 0.48}}, "list_of_orders": [{"order": "the ground state's order (spins opposed in all of the Ir–Ir pairs at 5.13 Å, none at 5.25 Å and none at 5.26 Å)", "energy_meV_per_magnetic_atom": -2.2}, {"order": "parallel spins", "energy_meV_per_magnetic_atom": 0}, {"order": "spins opposed in none of the Ir–Ir pairs at 5.13 Å, half at 5.25 Å and all at 5.26 Å", "energy_meV_per_magnetic_atom": 3.0}, {"order": "spins opposed in all of the Ir–Ir pairs at 5.13 Å, half at 5.25 Å and none at 5.26 Å", "energy_meV_per_magnetic_atom": 3.2}]}, "ground_state": {"method": "r²SCAN", "program": "The DFT code, and the DFT code for spin–orbit coupling, in r²SCAN's locally collinear form", "energy_above_hull_meV_per_atom": 22}, "notes_on_the_results": {"notes": ["By their coarse meshes of k-points, the list's energies can be several meV off.", "Spins are opposed in all of the Ir–Ir pairs at 5.13 Å and in none at 5.25 Å. The spins form alternating (001) layers, 4.8 Å apart.", "This is the lowest state found from eight collinear starts. The list's distances and energies, per Ir, are from rougher runs with fewer k-points, on the structure relaxed from parallel spins. With the full k-points, and relaxed only where that promised a gain, this state lies 2.2 meV per Ir below parallel spins. Relaxing this order promised next to no gain, so its structure is the one to which the parallel start relaxed. The list leaves out further states, from +5.5 up.", "Without a U, the gap in r²SCAN of a compound with moments on an open d shell can be several times too narrow.", "The two runs' gaps are 0.51 eV with the coupling and 0.37 eV without it, and the gap that is given adds that change to the ground state's own. The spins' common axis was held where it started, and another may be lower in energy.", "With spin–orbit coupling, Ir's spin density can point many ways within each atom, and r²SCAN has no unique form for that. The run with it takes the locally collinear form, which follows the spin's direction at each point. The gap and Ir's spin can depend strongly on that choice, and on the code. The projected form, which is the DFT code's default and takes only the spin along one axis, tends to give narrower gaps, and the multicollinear form wider ones. None is known to be the most accurate.", "The integral of the spin density's size, whatever its direction, is 1.03 μB per formula unit with the coupling and 1.07 without it."]}}